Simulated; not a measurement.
{"formula": "Ni8Zn2Sn", "space_group": "C2/m", "property": "Bader charges", "method": {"name": "r²SCAN, with Bader's analysis of the density", "program": "our DFT code", "known_error": "In our tests on over 100 crystals, our DFT code's and VASP's mean charges of an element differed by 0.01 e in the median, and by about 0.3 e at most, in perchlorates, where our DFT code's match a calculation with all the electrons."}, "notes": ["A Bader charge is not an oxidation state: in a salt it's usually smaller, and in an alloy it also counts how the atoms share the space.", "Our own script averages the atoms' charges, and gives any maximum of the density on a bond between two like atoms of a non-metal or metalloid to those atoms.", "Electrons between the atoms, as in an electride, count as an atom's unless the density has a maximum there.", "The values leave out spin–orbit coupling."], "caution": "The crystal's structure or ground state is in some doubt; see the notes after the results.", "structure": {"cell": {"a": 12.899, "b": 3.64, "c": 5.656, "beta": 105.31}, "sites": [["Ni", "4i", 0.0919, 0, 0.4656], ["Ni", "4i", 0.1845, 0, 0.9109], ["Ni", "4i", 0.3585, 0, 0.8084], ["Ni", "4i", 0.4544, 0, 0.2849], ["Zn", "4i", 0.2746, 0, 0.3561], ["Sn", "2a", 0, 0, 0]], "relaxed_in": "r²SCAN", "starting_structure": "a calculated one from the Alexandria database"}, "values": {"mean_charges_e": {"Ni": -0.13, "Zn": 0.27, "Sn": 0.54}, "mean_basin_volumes_Å3": {"Ni": 11.4, "Zn": 10.9, "Sn": 14.7}}, "ground_state": {"method": "r²SCAN", "program": "our DFT code", "energy_above_hull_meV_per_atom": 46, "magnetic_order": "ferromagnetic", "kind_of_order_is_decided_in_this_method": false}, "notes_on_the_results": {"notes": ["The remaining notes are on the crystal's structure and ground state.", "The magnetic order is undecided, since the lowest states are too close to rank with confidence. DFT often gives a metal weak moments that the real one lacks, so this one's may not be real."]}, "run_times": {"this_property": ["Our DFT code, r²SCAN single point with Bader charges (11 atoms, 864 k-points, spin-polarised): 2.0 min on 16 vCPUs (AMD EPYC)."]}}